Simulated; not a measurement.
{"formula": "Ba4O3F2", "space_group": "C2/m", "property": "electric field gradients and quadrupole couplings", "method": {"name": "r²SCAN", "program": "dft", "known_error": "In our tests on 74 crystals, 83 quadrupole couplings of various elements lay typically 10% from the measured ones, and within 25% four times in five, though small ones can be far off."}, "notes": ["The gradients are for atoms at rest. Vzz is the tensor's principal value of largest size. A coupling is the size of eQVzz/h, for the isotope's tabulated quadrupole moment Q (Stone, IAEA, INDC(NDS)-0833, 2021). A site's number counts its element's sites in the structure's order.", "The remaining notes are on the crystal's structure and ground state.", "The gap in r²SCAN is typically 20 to 30% too narrow, by our tests."], "caution": "Some of these results are doubtful; see the notes after them.", "values": {"sites": {"Ba1": {"Vzz_1e21_V_per_m2": 13.2, "asymmetry": 0.15, "isotope": "137Ba", "quadrupole_coupling_size_MHz": 75.5, "highest_NQR_line_MHz": 37.9}, "Ba2": {"Vzz_1e21_V_per_m2": -6.76, "asymmetry": 0.27, "isotope": "137Ba", "quadrupole_coupling_size_MHz": 38.6, "highest_NQR_line_MHz": 19.5}, "O1": {"Vzz_1e21_V_per_m2": 1.09, "asymmetry": 0.08, "Vzz_axis": "at 82° to its shortest bond (to Ba)", "isotope": "17O", "quadrupole_coupling_size_MHz": 0.674, "highest_NQR_line_MHz": 0.202}, "O2": {"Vzz_1e21_V_per_m2": 1.25, "asymmetry": 0.24, "Vzz_axis": "at 20° to its shortest bond (to Ba)", "isotope": "17O", "quadrupole_coupling_size_MHz": 0.773, "highest_NQR_line_MHz": 0.229}, "F": {"Vzz_1e21_V_per_m2": -0.4, "asymmetry": 0.83}}}, "structure": {"cell": {"a": 13.149, "b": 3.882, "c": 9.948, "beta": 123.81}, "sites": [["Ba", "4i", 0.2326, 0, 0.2945], ["Ba", "4i", 0.4108, 0, 0.1117], ["O", "2a", 0, 0, 0], ["O", "4i", 0.2096, 0, 0.8254], ["F", "4i", 0.3627, 0, 0.6178]], "relaxed_in": "r²SCAN", "starting_structure": "a calculated one from the Alexandria database"}, "ground_state": {"method": "r²SCAN", "program": "dft", "energy_above_hull_meV_per_atom": 60, "magnetic_order": "none"}, "notes_on_the_results": {"notes": ["By Löwdin's projections, O1's p orbital along the axis of Vzz holds 1.65 electrons, and the two across it 1.67 each on average; O2's p orbital along the axis of Vzz holds 1.66 electrons, and the two across it 1.67 each on average. These counts move charge from anions to cations, so they compare only between sites with like neighbours, and to about 0.03 electron. In our tests an imbalance of under 0.2 electron followed the gradient poorly.", "Where the asymmetry is near 1, Vzz's sign and axis say little."]}, "run_times": {"this_property": ["r²SCAN single point with electric field gradients (9 atoms, 200 k-points): 14 s on 4 vCPUs (AMD EPYC).", "r²SCAN single point (9 atoms, 200 k-points): 20 s on 4 vCPUs (AMD EPYC).", "Together these used 2.3 vCPU-minutes."]}}